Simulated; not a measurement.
{"property": "core-level binding energies and their shifts (XPS)", "surface": "hydroxylated monoclinic ZrO₂(-111), with 4.5 bridging OH per nm²", "species": "EtCOOH (propionic acid), adsorbed whole. 1 of its O is bonded to 1 Zr of the surface. It donates 1 hydrogen bond. Within the slab 1 Zr–O bond opened.", "structure_from": "r²SCAN+rVV10 in our DFT code relaxed it, after a search with a learned potential. It's the lowest structure found in which the adsorbate stays whole, but the search also met a lower product of a reaction. In that functional it lies at -1.54 eV from the clean slab and the free adsorbate.", "series": ["Core levels after adsorption of the carboxylic acids, RCOOH, on hydroxylated monoclinic ZrO₂(-111), with 4.5 bridging OH per nm², changing the group R", "Core levels after adsorption of ethyl compounds, EtX, on hydroxylated monoclinic ZrO₂(-111), with 4.5 bridging OH per nm², changing the head group X", "Core levels after adsorption of EtCOOH on hydroxylated crystalline oxides, changing the oxide"], "slab": "The slab was cut from the bulk crystal, with 3 trilayers, of which the lowest is held. Water was split on it, at places that were sought with the learned potential PET-MAD and ranked in r²SCAN+rVV10. Its back has the same ending, which is held too. Here its cell has 18 H, 80 O, 36 Zr and 3 C in all, on 1.33 nm², which makes 0.75 of the added species per nm². Every OH bridges two Zr, whereas half of those on the like face of HfO₂ are terminal, so the two differ in their sites as well as their cation.", "definition": "A binding energy is the energy that takes one electron out of that atom's core shell, with the other electrons relaxed and the nuclei held, as in the main line of an X-ray photoelectron spectrum (XPS). It counts from the clean face's vacuum level, with the substrate's own lines held where they are on the clean face, as spectra are aligned in practice. A measured spectrum counts from the sample's Fermi level, and so lies several eV lower, so it's the distances between the lines here, the substrate's included, that compare with one. A shift is this line less the other, so that a positive one is a higher binding energy. Its initial-state part is the change in the depth of the shell's Kohn–Sham level without a hole, and its final-state part is the rest, which is negative where the hole is better screened. Satellites, multiplets and vibrations are left out.", "method": "Plane-wave PAW DFT in VASP 6.6.1, in r²SCAN, HSE06 and PBEsol, all on that one structure, with a cutoff of 450 eV, real-space projectors, Gaussian smearing of 0.05 eV, the Γ point, and the Coulomb kernel cut off across the vacuum. The PAW files are H, O, Zr_sv and C. Each energy is the difference of two self-consistent total energies, with and without the hole (ΔSCF). The hole is spherical and has no spin, and the rest of the core is frozen. The runs have no spin. The electron leaves the slab. Our own classical correction turns the thin slab, with a hole in every cell, into a thick solid with one hole. It treats the hole as a charge in a layered dielectric (after Komsa and Pasquarello, Phys. Rev. Lett. 110, 095505, 2013), whose permittivity is the slab's own answer to a field in r²SCAN. With a hole the bands' fillings are held, with few or no empty bands, so VASP's warnings of too few bands and of their order are expected. The energy is minimised until a step gains under 3 meV, or for at most 16 steps (twice, if those still gain over 30), in PBEsol from the ground state's orbitals, and then in each other functional from the last one's. That aims at the state which grows out of the ground state, though where the hole pulls an empty level down, electrons can drift into it. Charges are Bader's, from critic2, and count the hole's own. They're only a rough guide to a shift, since a hole makes its atom's basin swell, and the border between two atoms of one element moves easily. So a species' gain of Bader electrons overstates what the hole draws from the slab, most of all where its atom is bonded to the surface. A bond here is a distance within about 0.4 Å of the sum of two covalent radii.", "scale": "The calculation gives only differences, so each functional is made to match one measured line of each element, which no shift depends on: O 1s at 539.9 eV in H2O gas (as given by Ozaki et al., 2016); C 1s at 290.84 eV in CH4 gas (as given by Wang and Chong, 2025); Zr 3d5/2 at 178.8 eV from the Fermi level in zirconium (as given by the X-Ray Data Booklet), with HSE06 made to match r²SCAN on ZrCl4 gas instead. ", "known_errors": "Our lab check was on OH, water and small molecules on oxides, half of them on TiO₂. r²SCAN missed 14 measured shifts between two lines of one element in one sample by 0.30 eV on average, or 11% of their mean size (HSE06 by 0.31 eV and PBEsol by 0.29 eV), and by 1.1 at most, and had the right sign in 14 of the 14 of 0.2 eV or more. It missed 4 distances between lines of unlike elements by 0.34 eV on average, or 0.16% (HSE06 by 0.26 eV and PBEsol by 0.53 eV), and by 0.5 at most. That met our own marks. It had no case like this one, with such a species on this sort of substrate, so these values' errors may be larger. A transition metal's own line in a compound is less sure: r²SCAN missed 6 measured shifts of Ti, Cr, Fe and Co between gases by 0.45 eV on average, or 18% (HSE06 by 0.30 eV). The scale of Zr is set in a metallic crystal, and carries over to other materials less well. On such scales r²SCAN's binding energies of gases were off from measurements by -0.1 to +0.1 eV for Sn, -1.2 to -0.3 eV for Ti, -1.1 to -0.3 eV for Cr, +0.3 to +0.4 eV for Fe and +0.2 to +0.9 eV for Co (at most 0.3%), and no other element was tested. A distance between such a line and another element's has that error too, and shifts between like compounds should be surer. On the molecules by which we chose the PAW files, r²SCAN's shifts differed on average from those of all-electron PySCF, whose whole core relaxes, by 0.03 eV for O (2%; 8 molecules; 0.05 eV in the final-state part alone), 0.05 eV for C (1%; 10 molecules; 0.03 eV in the final-state part alone) and 0.05 eV for Zr (2%; 4 molecules; 0.05 eV in the final-state part alone). In tests on a few insulators and semiconductors, a line moved by 0.03 eV on average and 0.16 at most with the holes twice as far apart, at the same coverage (21 holes, in PBEsol); by 0.03 eV on average and 0.10 at most with a thicker slab (9 holes, in PBEsol); by 0.01 eV on average and 0.08 at most with a finer k-mesh (15 holes, in PBEsol); by 0.03 eV on average and 0.13 at most with a cutoff of 600 eV and exact projectors (9 holes, in r²SCAN). Between our thin slabs of one compound, the distance of the substrate's own lines from each other varies by up to about 0.4 eV (0.7 in SrTiO₃). No shift of a surface species from a free molecule was checked against measurements, and such a one also has the error of the face's vacuum level. The lines are for this coverage, and include the field of the species in the other cells. In three PBEsol tests outside metals, a quarter of the coverage moved a line by 0.14 to 0.37 eV, or 14 to 27% of the species' change to the vacuum level. A line also depends on its structure: bonds 0.02 Å shorter moved one molecule's Hf 4f by 0.22 eV.", "substrate": {"about": "Its own lines are of a hole on one atom near the clean slab's middle, which is only 5 Å under its outermost atoms, moved by their initial-state shifts to the mean of that element's atoms there.", "binding_energy_eV": {"Zr 3d5/2": {"r²SCAN": 186.1, "HSE06": 186.12, "PBEsol": 185.78}, "O 1s": {"r²SCAN": 534.66, "HSE06": 534.63, "PBEsol": 534.83}}, "standard_deviation_of_those_atoms'_levels_in_r²SCAN_eV": {"Zr": 0.05, "O": 0.22}, "electronic_permittivity_in_the_slab's_middle_in_r²SCAN": 4.9, "change_of_the_vacuum_level_from_the_clean_face's_in_r²SCAN_eV": -0.16}, "lines": [{"line": "O 1s", "atom": "O1", "which_is": "O in EtCOOH, bonded to C, and to Zr of the surface", "atoms_like_it_with_itself": 1, "bond_lengths_ang": {"C": [1.25], "surface Zr": [2.22]}, "height_over_the_clean_face's_outermost_heavy_atom_ang": 0.7, "binding_energy_eV": {"r²SCAN": 536.77, "HSE06": 536.75, "PBEsol": 536.81}, "shifts": [{"from": "the substrate's own line", "eV": {"r²SCAN": 2.11, "HSE06": 2.11, "PBEsol": 1.98}, "initial-state_part_in_r²SCAN_eV": 0.8, "final-state_part_in_r²SCAN_eV": 1.31}, {"from": "free EtCOOH's O bonded to C", "eV": {"r²SCAN": -1.29, "HSE06": -1.31, "PBEsol": -1.32}, "initial-state_part_in_r²SCAN_eV": 0.35, "final-state_part_in_r²SCAN_eV": -1.64}], "in_r²SCAN": {"bader_charge_without_and_with_the_hole_e": [-1.27, -0.73], "species'_gain_of_bader_electrons_with_the_hole": 0.15, "correction_for_the_hole's_images_already_included_eV": 2.64}}, {"line": "C 1s", "atom": "C2", "which_is": "C in EtCOOH, bonded to 2 O and C", "atoms_like_it_with_itself": 1, "bond_lengths_ang": {"O": [1.25, 1.28], "C": [1.5]}, "height_over_the_clean_face's_outermost_heavy_atom_ang": 1.6, "doubt": "Its energy was slow to settle, probably as electrons drifted into a level that the hole pulls down. So every functional's value may include some or all of that transfer, and a measured line may be split, or lie higher. ", "binding_energy_eV": {"r²SCAN": 293.58, "HSE06": 293.9, "PBEsol": 293.42}, "shifts": [{"from": "free EtCOOH's C bonded to 2 O and C", "eV": {"r²SCAN": -1.38, "HSE06": -1.29, "PBEsol": -1.45}, "initial-state_part_in_r²SCAN_eV": 0.31, "final-state_part_in_r²SCAN_eV": -1.69}], "in_r²SCAN": {"bader_charge_without_and_with_the_hole_e": [1.64, 0.5], "species'_gain_of_bader_electrons_with_the_hole": 0.24, "correction_for_the_hole's_images_already_included_eV": 2.67}}, {"line": "O 1s", "atom": "O3", "which_is": "O in EtCOOH, bonded to H and C", "atoms_like_it_with_itself": 1, "bond_lengths_ang": {"H": [1.11], "C": [1.28]}, "hydrogen_bonds": ["donated to O, 1.33 Å from the H"], "height_over_the_clean_face's_outermost_heavy_atom_ang": 1.8, "binding_energy_eV": {"r²SCAN": 537.49, "HSE06": 537.48, "PBEsol": 537.48}, "shifts": [{"from": "the substrate's own line", "eV": {"r²SCAN": 2.83, "HSE06": 2.84, "PBEsol": 2.65}, "initial-state_part_in_r²SCAN_eV": 1.33, "final-state_part_in_r²SCAN_eV": 1.5}, {"from": "free EtCOOH's O bonded to H and C", "eV": {"r²SCAN": -2.52, "HSE06": -2.54, "PBEsol": -2.52}, "initial-state_part_in_r²SCAN_eV": -0.7, "final-state_part_in_r²SCAN_eV": -1.82}], "in_r²SCAN": {"bader_charge_without_and_with_the_hole_e": [-1.25, -0.71], "species'_gain_of_bader_electrons_with_the_hole": 0.17, "correction_for_the_hole's_images_already_included_eV": 2.69}}, {"line": "C 1s", "atom": "C4", "which_is": "C in EtCOOH, bonded to 2 H and 2 C", "atoms_like_it_with_itself": 1, "bond_lengths_ang": {"H": [1.09, 1.1], "C": [1.5, 1.52]}, "height_over_the_clean_face's_outermost_heavy_atom_ang": 2.6, "binding_energy_eV": {"r²SCAN": 290.22, "HSE06": 290.29, "PBEsol": 290.21}, "shifts": [{"from": "free EtCOOH's C bonded to 2 H and 2 C", "eV": {"r²SCAN": -1.21, "HSE06": -1.19, "PBEsol": -1.25}, "initial-state_part_in_r²SCAN_eV": -0.07, "final-state_part_in_r²SCAN_eV": -1.14}], "in_r²SCAN": {"bader_charge_without_and_with_the_hole_e": [0.05, -1.07], "species'_gain_of_bader_electrons_with_the_hole": 0.11, "correction_for_the_hole's_images_already_included_eV": 2.87}}, {"line": "C 1s", "atom": "C5", "which_is": "C in EtCOOH, bonded to 3 H and C", "atoms_like_it_with_itself": 1, "bond_lengths_ang": {"H": [1.09, 1.09, 1.09], "C": [1.52]}, "height_over_the_clean_face's_outermost_heavy_atom_ang": 2.8, "binding_energy_eV": {"r²SCAN": 289.91, "HSE06": 289.95, "PBEsol": 289.88}, "shifts": [{"from": "free EtCOOH's C bonded to 3 H and C", "eV": {"r²SCAN": -1.03, "HSE06": -1.01, "PBEsol": -1.07}, "initial-state_part_in_r²SCAN_eV": 0.04, "final-state_part_in_r²SCAN_eV": -1.07}], "in_r²SCAN": {"bader_charge_without_and_with_the_hole_e": [0.07, -1.09], "species'_gain_of_bader_electrons_with_the_hole": 0.09, "correction_for_the_hole's_images_already_included_eV": 2.92}}, {"line": "Zr 3d5/2", "atom": "Zr6", "which_is": "surface Zr bonded to 6 O, and to O of the species", "atoms_like_it_with_itself": 1, "bond_lengths_ang": {"O": [2.09, 2.09, 2.1, 2.18, 2.23, 2.29], "species O": [2.22]}, "height_over_the_clean_face's_outermost_heavy_atom_ang": -1.5, "binding_energy_eV": {"r²SCAN": 186.2, "HSE06": 186.23, "PBEsol": 185.89}, "shifts": [{"from": "the substrate's own line", "eV": {"r²SCAN": 0.1, "HSE06": 0.11, "PBEsol": 0.1}, "initial-state_part_in_r²SCAN_eV": 0.01, "final-state_part_in_r²SCAN_eV": 0.09}], "in_r²SCAN": {"bader_charge_without_and_with_the_hole_e": [2.69, 2.75], "correction_for_the_hole's_images_already_included_eV": 2.27}}, {"line": "O 1s", "atom": "O7", "which_is": "surface O bonded to H and Zr", "atoms_like_it_with_itself": 1, "bond_lengths_ang": {"H": [0.96], "Zr": [2.13]}, "hydrogen_bonds": ["accepted from O, 1.33 Å from the H"], "height_over_the_clean_face's_outermost_heavy_atom_ang": 0.4, "binding_energy_eV": {"r²SCAN": 536.43, "HSE06": 536.39, "PBEsol": 536.47}, "shifts": [{"from": "the substrate's own line", "eV": {"r²SCAN": 1.77, "HSE06": 1.76, "PBEsol": 1.64}, "initial-state_part_in_r²SCAN_eV": 0.48, "final-state_part_in_r²SCAN_eV": 1.29}], "in_r²SCAN": {"bader_charge_without_and_with_the_hole_e": [-1.29, -0.8], "correction_for_the_hole's_images_already_included_eV": 2.49}}, {"line": "Zr 3d5/2", "atom": "Zr8", "which_is": "surface Zr bonded to 6 O", "atoms_like_it_with_itself": 1, "bond_lengths_ang": {"O": [1.97, 2.09, 2.17, 2.18, 2.18, 2.21]}, "height_over_the_clean_face's_outermost_heavy_atom_ang": -1.4, "binding_energy_eV": {"r²SCAN": 186.4, "HSE06": 186.46, "PBEsol": 186.08}, "shifts": [{"from": "the substrate's own line", "eV": {"r²SCAN": 0.3, "HSE06": 0.33, "PBEsol": 0.29}, "initial-state_part_in_r²SCAN_eV": 0.2, "final-state_part_in_r²SCAN_eV": 0.1}], "in_r²SCAN": {"bader_charge_without_and_with_the_hole_e": [2.64, 2.68], "correction_for_the_hole's_images_already_included_eV": 2.24}}], "agreement_of_the_functionals": {"shifts_whose_sign_they_agree_on": 9, "shifts_whose_sign_they_disagree_on": 0, "other_shifts_within_0.1_eV_of_zero_in_one_or_more": 1, "their_mean_span": "0.08 eV, or 6% of the shifts' mean size"}, "clean_face's_top_atoms'_binding_energies_in_r²SCAN_eV": ["O bonded to H and 2 Zr, 0.0 Å deep: 535.68", "O bonded to H and 2 Zr, 0.3 Å deep: 536.22", "Zr bonded to 7 O, 1.2 Å deep: 186.55", "O bonded to 3 Zr, 1.2 Å deep: 534.07", "Zr bonded to 6 O, 1.7 Å deep: 185.88", "O bonded to 4 Zr, 2.6 Å deep: 534.58", "Zr bonded to 7 O, 2.0 Å deep: 186.24", "O bonded to 3 Zr, 1.8 Å deep: 534.34", "O bonded to 3 Zr, 2.8 Å deep: 534.17"], "structure": {"about": "In Å, with z along the outward normal. The atoms with lines are numbered, and the rest of the species and the slab's nearest atoms follow.", "cell_ang": [[11.97, 0.0, 0.0], [-4.981, 11.115, 0.0], [0.0, 0.0, 24.0]], "atoms": ["O1 0.00 0.00 0.00", "C2 0.12 0.84 0.91", "O3 -0.72 1.79 1.13", "C4 1.30 0.78 1.84", "C5 1.82 -0.64 2.06", "Zr6 -0.19 -0.19 -2.20", "O7 -2.69 1.93 -0.29", "Zr8 0.32 3.77 -2.11", "H 2.70 -0.62 2.70", "H 1.06 -1.26 2.54", "H 2.09 -1.10 1.11", "H 1.03 1.27 2.77", "H 2.07 1.40 1.37", "H -1.59 1.82 0.45", "H -3.49 2.10 0.21", "O 1.39 3.08 -3.62", "O -0.22 -0.61 -4.25", "O 1.79 0.40 -2.51", "O -0.62 1.92 -1.87", "O -1.46 -1.78 -1.67", "Zr -2.71 2.22 -2.41", "O -1.50 3.84 -3.30", "O 1.77 5.39 -1.89", "O -0.78 5.59 -1.61", "O 1.96 2.77 -1.02", "O 1.06 -2.02 -1.93", "O -2.29 0.25 -3.01", "H 3.39 0.38 -0.35", "H -3.79 -0.22 -0.57", "O 3.85 -0.38 -0.73", "H 2.48 3.42 -0.54", "O -4.71 1.62 -2.11", "O -3.82 4.04 -2.28", "H 1.76 -4.00 -0.42", "O -4.35 -0.89 -0.99", "Zr 3.11 1.95 -2.74", "Zr 0.49 7.15 -2.34", "Zr 2.96 -1.43 -2.43"]}, "run_times": ["the ground state of a slab in VASP, in PBEsol and then r²SCAN and then HSE06, with its answer to a field (137 atoms): 3,297 s on 16 vCPUs (Intel Xeon).", "a core hole of a slab in VASP, in PBEsol and then r²SCAN and then HSE06, 8 runs (137 atoms): 1,725 to 7,960 s each on 16 vCPUs (AMD EPYC, Intel Xeon)."]}